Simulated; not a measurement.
{"formula": "Co4N", "space_group": "Pm-3m", "property": "a calculation that gave no result", "of": {"calculation": "a search for hops in a learned potential", "settings": {"ion": "N", "by": "interstitial"}}, "method": {"name": "a search for hops in a learned potential, for the crystal as relaxed in r²SCAN", "program": "UPET 0.3.1, and the DFT code"}, "notes": ["The remaining notes are on the crystal's structure and ground state.", "r²SCAN can give a metal moments that are too large, or that the real one lacks, and can choose the wrong order.", "r²SCAN puts the magnetic metals Cr, Fe and Co too low in energy beside many of their compounds, so this crystal's energy above the hull may be too high."], "structure": {"cell": {"a": 3.704}, "sites": [["Co", "1a", 0, 0, 0], ["Co", "3c", 0, 0.5, 0.5], ["N", "1b", 0.5, 0.5, 0.5]], "relaxed_in": "r²SCAN", "starting_structure": "a calculated one from the Materials Cloud three-dimensional crystals database, as copied in the data set Massive Atomic Diversity"}, "ground_state": {"method": "r²SCAN", "program": "dft", "energy_above_hull_meV_per_atom": 94, "magnetic_order": "ferromagnetic"}, "notes_on_the_results": {"notes": ["No barrier is given for interstitial N, since the search in the learned potential failed to reach the saddle of a hop that may decide the barrier. So DFT had no sound path to calculate. The search ran in the learned potential PET-OMat, in a supercell of 80 atoms that repeats every 10.5 Å, with the crystal's lattice held. The interstitial and its saddles were then relaxed again in a cell of 320 atoms (14.8 Å), whose energies are given. The interstitial is at (0.00, 0.00, 0.50), with 6 Co at 1.84 to 2.01 Å and 4 N at 2.63 Å. Energies are counted from the interstitial's lowest form. The lowest hops are one of 2.62 Å along ⟨110⟩, with its saddle at 1.22 eV; one in which 2 atoms move together, by 2.62 and 2.62 Å, at 1.46 eV in the smaller cell. A saddle that is given only for the smaller cell couldn't be followed into the larger. Of 6 candidate hops, 2 were followed to a saddle. As the potential relaxes them, without DFT, the hops that it followed to a saddle cross the crystal in all three directions at 1.22 eV, which is at best an upper limit. That figure doesn't count as a value. Halfway along, and roughly relaxed by the potential in the smaller cell, one hop whose saddle wasn't reached lies at 1.06 eV. The search broke down there, so that is no result. Its band had its highest image at 24.52 eV when given up, which is no result either. Every barrier, place, length and energy here, but the perfect crystal's, comes from structures that the learned potential relaxed and DFT didn't. Fixed settings of the search for hops, unless a run says otherwise: BFGS relaxes the defect's forms to 0.015 eV/Å or for 150 steps, whichever comes first. Each hop is first relaxed halfway along, in up to 5 of the roomiest ways past the atoms in between. Only hops that may bear on a barrier, and a few more, get a band, by one of those ways. Another way gets one only if its middle lies below that band's top, so a lower way can be missed. A band starts with 5 to 9 images between its ends, and has springs of 1 eV/Å² and the improved tangent. FIRE moves it to 0.3 eV/Å or for 25 steps, and then, with its top image climbing and looser limits for the others, to 0.04 eV/Å or for 80 steps. A band that passes a resting place is split there. A top image that hasn't settled is then moved on its own, by BFGS. A hop is given up if its ends relax to other places, if over 0.12 eV/Å is left on its top image, or if an atom jumps over 2.2 Å between images. In a larger cell BFGS relaxes each form and saddle to 0.01 eV/Å or for 110 steps, with a saddle kept from moving along its band. Any band still running 120 minutes into the search is stopped, and so is any relaxation at 180 minutes. Within one search, any second potential only recalculates the energies, with no atom moved, and its figures aren't given here."]}, "run_times": {"this_calculation": ["The learned potential PET-OMat, relaxations and nudged elastic bands for an interstitial's hops, then single points of the smaller cell in MACE-MPA-0 (81 atoms, at least 2 paths, minima and saddles relaxed again with 321 atoms): 31 min on 16 vCPUs (AMD EPYC)."]}}